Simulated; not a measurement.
{"formula": "Ba2IrPt3Sb4", "space_group": "P-4m2", "property": "Mössbauer parameters", "of": {"nucleus": "121Sb"}, "method": {"name": "r²SCAN", "program": "dft", "known_error": "In our tests its isomer shifts missed 16 measured ones by 0.5 mm/s on average, and its quadrupole couplings missed 83 measured ones of various elements, three of them Sb's, by 10% in the median."}, "notes": ["The parameters are for atoms at rest. Velocities are for the γ ray of 37.13 keV. The coupling is eQVzz, for the ground level's tabulated quadrupole moment Q of −543 mb (Stone, IAEA, INDC(NDS)-0833, 2021). A site's number counts its element's sites in the structure's order.", "The isomer shift is against InSb, from the density at the nucleus by a straight line that is fitted to the measured shifts of 16 sites. In our tests that line put InSb itself at +0.47 mm/s, and not at zero. How well it ranks similar crystals hasn't been tested.", "Spin–orbit coupling is left out, which can move the gradients at and beside Ir, Pt and Sb. In our tests it moved some heavy elements' by next to nothing, and Bi's in Bi₂Se₃ by over half."], "values": {"sites": {"Sb1": {"isomer_shift_mm_per_s": -0.21, "quadrupole_coupling_mm_per_s": 8.16, "Vzz_1e21_V_per_m2": -18.6, "asymmetry": 0, "Vzz_axis": "along c"}, "Sb2": {"isomer_shift_mm_per_s": -0.26, "quadrupole_coupling_mm_per_s": 8.08, "Vzz_1e21_V_per_m2": -18.4, "asymmetry": 0, "Vzz_axis": "along c"}, "Sb3": {"isomer_shift_mm_per_s": 1.46, "quadrupole_coupling_mm_per_s": 1.35, "Vzz_1e21_V_per_m2": -3.08, "asymmetry": 0.71, "Vzz_axis": "at right angles to c"}}, "mean_isomer_shift_mm_per_s": 0.61}, "structure": {"cell": {"a": 4.779, "c": 10.56}, "sites": [["Ba", "2g", 0, 0.5, 0.2469], ["Ir", "1a", 0, 0, 0], ["Pt", "1b", 0.5, 0.5, 0], ["Pt", "2g", 0, 0.5, 0.6207], ["Sb", "1c", 0.5, 0.5, 0.5], ["Sb", "1d", 0, 0, 0.5], ["Sb", "2g", 0, 0.5, 0.8807]], "relaxed_in": "r²SCAN", "starting_structure": "a calculated one from the Alexandria database"}, "ground_state": {"method": "r²SCAN", "program": "dft", "energy_above_hull_meV_per_atom": 54, "magnetic_order": "none"}, "notes_on_the_results": {"notes": ["By Löwdin's projections, Sb1's valence shell holds 1.62 s and 3.31 p electrons, of which the p orbital along the axis of Vzz holds 1.24 electrons, and the two across it 1.04 each on average; Sb2's valence shell holds 1.62 s and 3.32 p electrons, of which the p orbital along the axis of Vzz holds 1.24 electrons, and the two across it 1.04 each on average; Sb3's valence shell holds 1.55 s and 3.38 p electrons, of which the p orbital along the axis of Vzz holds 1.12 electrons, and the two across it 1.13 each on average. These counts move charge from anions to cations, so they compare only between sites with like neighbours, and to about 0.03 electron. In our tests an imbalance of under 0.2 electron followed the gradient poorly. In a few test crystals an s electron was worth about −19 mm/s of shift, and a p electron +1."]}, "run_times": {"this_property": ["r²SCAN single point with electric field gradients (10 atoms, 1,620 k-points): 32 s on 16 vCPUs (AMD EPYC).", "r²SCAN single point with electric field gradients (10 atoms, 768 k-points): 64 s on 4 vCPUs (AMD EPYC).", "r²SCAN single point (10 atoms, 384 k-points): 57 s on 4 vCPUs (AMD EPYC).", "Together these used 17 vCPU-minutes."]}}